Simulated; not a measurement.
{"formula": "V4CuGaC2", "space_group": "P-6m2", "property": "optical response and colour of a metal", "method": {"name": "r²SCAN", "program": "dft", "known_error": "In our tests on 21 metals, its reflectance near 633 nm missed the measured one by 4 percentage points in the median, but by 19 to 28 in copper, TiN and AuAl₂, and in an earlier test by 38 in VN."}, "notes": ["The spectrum is that of independent particles, without local fields or spin–orbit coupling. The free electrons' damping isn't calculated, but taken as 0.1 eV. The transitions between bands are smeared by 0.1 eV, and their lifetimes, which would smooth peaks and dips, are left out.", "A reflectance is a flat surface's at normal incidence, and the colour is that of its mirror reflection in daylight. They and ε are means over polarisations. The film is free-standing and has that mean ε, and the sunlight is AM1.5G. The sphere is far smaller than the wavelength, and a value for a range is a mean over photon energy. The dip is the lowest clear local minimum from 390 to 750 nm, and its place is only rough.", "The lowest plasmon is taken as the first energy at which ε₁ rises through zero with an ε₂ under 2, or under 5 if that zero is sharp. The strongest peak of energy loss can lie far higher. Over 8 eV ε₁ often grazes zero, so the plasmon can be many eV wide, and another zero could have counted. Its energy hasn't been tested against measurement."], "structure": {"cell": {"a": 2.892, "c": 12.738}, "sites": [["V", "2g", 0, 0, 0.3343], ["V", "2h", "1/3", "2/3", 0.161], ["Cu", "1a", 0, 0, 0], ["Ga", "1d", "1/3", "2/3", 0.5], ["C", "2i", "2/3", "1/3", 0.2464]], "relaxed_in": "r²SCAN", "starting_structure": "a calculated one from the Open Quantum Materials Database"}, "values": {"unscreened_plasma_energy_of_free_electrons_eV": 2.95, "least_unscreened_plasma_energy_over_polarisations_eV": 1.9, "polarisation_of_plasmon_and_onset": "across c", "lowest_plasmon_eV": 13.39, "interband_onset_eV": null, "reflectance_percent": {"450 nm": 53, "550 nm": 50, "633 nm": 51, "650 nm": 53}, "permittivity_at_633_nm": {"ε1": 1.7, "ε2": 18}, "dip_in_reflectance": {"wavelength_nm": 610, "reflectance_percent": 49}, "interband_ε2": {"0.5 eV": 66, "0.75 eV": 71, "1 eV": 38, "1.25 eV": 29, "1.5 eV": 26, "2 eV": 17, "3 eV": 14, "5 eV": 12}, "colour_CIELAB": {"L*": 76, "a*": 0, "b*": -1, "C*": 1}, "sunlight_absorbed_by_an_opaque_piece_percent": 44, "daylight_through_a_10_nm_film_percent": 23, "width_of_hyperbolic_range_eV": 0.0, "absorption_of_a_small_sphere_in_water_um2_per_um3": {"400 to 700 nm": 13, "700 to 1350 nm": 4.9}, "mean_interband_ε2_from_800_to_2500_nm": 45}, "ground_state": {"method": "r²SCAN", "program": "dft", "energy_above_hull_meV_per_atom": 78, "magnetic_order": "none"}, "notes_on_the_results": {"notes": ["The free electrons' plasma energy is 2.95 eV (3.4 across c and 1.9 along c). The plasmon is given for light polarised across c, where the crystal conducts best. That polarisation's ε₁ first rises through zero at 0.45 eV, but with an ε₂ of 70 that is too damped to count as a plasmon. The lowest zero that is sharp, or has little loss, is the plasmon at 13.39 eV.", "Up to 8 eV, the mean ε₂ of the transitions between bands has local peaks of 71 at 0.6 eV and 15 at 4.8 eV. For light polarised across c, the ε₂ of the transitions between bands is already over 1 at 0.3 eV, the lowest energy that is looked at, so no onset is given. A clear window, in which it stays under 1 just above the plasmon, is looked for only where the plasmon lies under 5 eV.", "At 633 nm, by axis, ε is 3.6 + 17i across c and −2.3 + 21i along c. Depending on the polarisation, it reflects 48% across c and 56% along c, a contrast of 9 points by the unrounded values.", "Between 0.5 and 5 eV, a small sphere of it in water absorbs with its most prominent peak at 3.80 eV, where its cross-section for each volume is 33 μm² per μm³ and ε is 1.8 + 8.9i for the polarisation that absorbs most. By 5 eV that cross-section has risen further, to 43. The sphere's plasmon needs ε₁ near −3.5 and a small ε₂.", "From 4.76 eV to 5.35 eV, ε₁ is negative for one polarisation and positive for another, and that is the widest of several such stretches. But to count as hyperbolic it has to be larger in size than ε₂ in both, and no such range is 0.05 eV wide. Within that stretch it comes nearest at 4.86 eV, where ε is −2.5 + 14i across c and 2.7 + 16i along c."]}, "run_times": {"this_property": ["r²SCAN single point with independent-particle optics (8 atoms, 900 k-points, 99 bands, k·p interpolation between the k-points): 73 s on 4 vCPUs (AMD EPYC)."]}}